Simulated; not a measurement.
{"material": "amorphous Si₉₅H₅ at 2.404 g/cm³", "nominal_atomic_percent": {"H": 5.0, "Si": 95.0}, "how_its_cells_were_made": "Learned potentials (NEPs) cooled 6 melts of about 104 atoms (starting temperature 1900 to 2200 K) at 4.3 to 18 K/ps, at the stated density. Of several coolings of each, the amorphous one of lowest energy was annealed by the learned potential PET-MAD. The amorphous ones were 5 from NEP89 and 1 from the NEP fitted to PBEsol. VASP, in r²SCAN+rVV10 without spin, then relaxed each glass's atoms at 0 K. Springs hindered gas molecules from forming while it was hot. The density is an input. So fast a quench leaves far more dangling bonds than a real film has, and the composition may really crystallise or unmix.", "cell": "Number 4 of 6. One cell's values scatter about the glass's.", "atoms_in_the_cell": {"H": 4, "Si": 97}, "structure": {"method": "A learned potential's quench, last relaxed in r²SCAN+rVV10 by our DFT code.", "cubic_cell_side_angstrom": 12.352, "positions_angstrom": {"H": [[10.91, 5.76, 8.94], [8.14, 6.5, 8.73], [7.05, 8.14, 7.21], [7.11, 5.16, 6.99]], "Si": [[9.74, 6.78, 6.37], [9.02, 2.21, 1.77], [7.56, 6.06, 5.89], [0.56, 1.71, 12.29], [10.86, 11.14, 10.38], [3.8, 11.78, 7.89], [5.35, 10.47, 0.77], [0.7, 5.41, 1.42], [3.37, 7.52, 11.73], [10.39, 10.25, 4.7], [8.36, 4.56, 11.04], [3.18, 9.4, 10.41], [10.63, 1.06, 6.85], [9.14, 9.87, 1.14], [4.52, 9.62, 8.54], [4.75, 10.05, 3.0], [7.6, 0.44, 2.59], [5.58, 3.4, 1.13], [1.63, 0.25, 8.23], [10.65, 4.1, 11.5], [7.89, 0.73, 11.55], [5.17, 3.55, 8.07], [1.5, 10.97, 5.11], [12.23, 7.82, 10.76], [7.82, 4.67, 4.06], [10.94, 3.05, 8.05], [2.38, 2.76, 3.04], [5.05, 12.23, 5.97], [0.52, 0.45, 6.23], [9.6, 1.39, 4.85], [11.73, 5.67, 10.2], [6.94, 12.19, 9.68], [0.86, 5.54, 3.77], [1.29, 8.82, 9.22], [9.9, 8.57, 7.85], [3.5, 5.57, 10.52], [7.13, 6.94, 1.58], [5.49, 1.92, 4.92], [0.2, 10.86, 8.76], [4.45, 6.32, 3.68], [7.12, 6.16, 9.77], [4.02, 2.48, 9.88], [5.49, 1.56, 2.61], [3.56, 11.56, 4.28], [5.4, 8.13, 0.44], [9.75, 0.87, 10.16], [12.17, 11.24, 3.55], [4.39, 7.59, 7.36], [7.0, 10.9, 5.91], [1.8, 3.45, 0.85], [8.32, 8.48, 2.92], [6.55, 9.27, 4.28], [8.46, 0.7, 8.05], [1.18, 5.41, 7.34], [6.81, 8.16, 10.92], [10.96, 1.07, 1.12], [7.68, 2.69, 5.25], [10.16, 7.93, 4.3], [3.01, 4.67, 4.3], [10.29, 8.91, 10.12], [2.04, 7.58, 7.32], [1.84, 3.23, 6.76], [1.32, 8.64, 2.14], [1.21, 7.35, 0.27], [7.76, 9.41, 7.55], [8.91, 8.34, 11.79], [11.42, 9.98, 6.84], [6.11, 5.16, 2.57], [9.82, 4.05, 3.04], [0.69, 2.29, 4.67], [5.67, 7.37, 5.37], [11.66, 2.3, 10.31], [3.82, 3.69, 11.92], [4.03, 3.38, 6.01], [7.55, 2.88, 0.05], [7.37, 2.79, 7.53], [5.06, 5.77, 8.79], [0.67, 10.73, 1.47], [11.01, 11.14, 0.41], [0.12, 7.73, 3.92], [8.93, 6.24, 0.28], [0.87, 8.86, 5.82], [11.44, 1.06, 3.41], [11.28, 5.0, 6.74], [8.91, 3.06, 9.17], [10.75, 5.15, 1.23], [4.69, 0.31, 9.85], [11.57, 4.11, 4.61], [3.74, 11.34, 11.6], [1.8, 2.49, 9.04], [6.63, 9.92, 9.45], [8.58, 11.73, 4.48], [3.35, 0.72, 2.54], [2.12, 12.35, 0.62], [1.44, 4.81, 9.6], [7.47, 11.43, 0.75], [3.58, 8.14, 2.51]]}}, "density": {"method": "It's an input.", "g_per_cm3": 2.4}, "pressure": {"method": "The static pressure at that density, in r²SCAN+rVV10 by our DFT code.", "known_error": "It was within 1.5 GPa of VASP's in 19 films. It depends on the quench, and isn't a prediction of a deposited film's stress.", "gpa": 3.2}, "thermal_conductivity": {"method": "Calculated by the harmonic theory of Allen and Feldman, in r²SCAN+rVV10 without spin, by our plane-wave PAW DFT code. That relaxed the cell's atoms again at its volume, to 0.003 eV/Å, and found its force constants by perturbation theory, at 500 eV and the k-point (¼, ¼, ¼). They were interpolated to 4×4×4 wavevectors. The long-ranged forces of the Born charges are left out in this cell, where the filled and empty levels at that k-point, which may be a defect's, lie within 0.5 eV, and the levels there are smeared by 0.05 eV. A mode's diffusivity sums its couplings to the others by the heat flux, and we gave that sum's delta function a Gaussian's standard deviation of 1.2 meV, which is four spacings of the lower half of the modes. The modes have Bose–Einstein statistics, and the structure is frozen at every temperature. Anharmonicity, the long free paths of sound waves, any electrons' heat and a film's interfaces are left out.", "known_error": "It failed its check, and can read far too low. For 17 films of silicon nitride, silicon and carbon at room temperature, it gave a median 0.7 of the measured value, and 0.4 to 1.0 for eight in ten. It told them apart no better than one constant does. Hydrogenated silicon came out at a third of the measured value, and a bulk diamond-like carbon at under a tenth. Three carbon films read 0.8 to 1.5 at room temperature, and 0.4 to 0.9 at 100 K.", "cautions": ["Some of these results are doubtful; see the notes after them."], "at_300_k_w_per_m_k": 0.822, "along_x_y_and_z_at_300_k_w_per_m_k": [0.893, 0.799, 0.775], "by_temperature_w_per_m_k": {"100 K": 0.48, "150 K": 0.64, "200 K": 0.733, "250 K": 0.788, "300 K": 0.822, "400 K": 0.861, "500 K": 0.88, "600 K": 0.891}, "notes_on_the_results": {"cautions": ["In this cell, halving or doubling the Gaussian changes the value at 100 K by 13%."]}}, "run_times": ["r²SCAN+rVV10 relaxation, perturbation theory and Allen–Feldman sums in our DFT code (101 atoms): 1,562 s on 16 vCPUs (AMD EPYC)."]}